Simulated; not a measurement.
{"material": "amorphous SrO on GaN", "family": "amorphous insulators on GaN and silicon carbide", "design": {"channel": "GaN", "host": "Sr", "guest": null, "share": 0.2, "nitrogen": 0}, "what": "one periodic stack of amorphous SrO and GaN(0001), with two interfaces", "formula": "Ga120Sr53H18N120O62", "method": "Quenched from the melt with the learned potential PET-MAD, and partly relaxed in r²SCAN with the channel's inner planes held. The barriers use this stack's line-up, HSE06 edges for the channel, and dielectric-dependent PBE0 edges for the vibrating glass. The channel is two mirrored halves, whose backs are capped with hydrogen and face each other across a gap.", "check_against_measurements": {"summary": "Barriers for holes were compared with 18 photoemission values from three groups, mostly of simple oxides on GaN. A change of insulator within one group's values was 0.63 eV off, against 1.03 eV for predicting no change, but among the metal oxides alone it was hardly better than predicting no change. Barriers for electrons failed the same check (1.6 eV off, no better than no change), and oxynitrides, the interface's own dipole and the other properties are unchecked.", "properties": {"barrier for holes": {"bar": "missed, with an error in a change of 0.63 eV, where 0.5 was allowed and predicting no change gives 1.03", "least_change_taken_as_resolved": "0.65 eV"}}, "failed": {"barrier for electrons": "an error in a change of 1.63 eV, against a bar of 0.50 and 1.60 for predicting no change"}}, "known_limit": "Against 12 measured cases on GaN and SiC, ten of this method's conduction edges were within about 0.8 eV, as often high as low. MgO's was about 3 eV too low, and that of an oxide of Al and Ti 1.5 eV too high. So a change in the barrier for electrons between insulators was no better than predicting none.", "caveats": ["By our own rule, a cell is partly crystallised if its cations' strongest Bragg peak is over half a perfect crystal's. Glassy ones have 0.15 to 0.4 of it, and some lie between.", "The hybrid's gaps of these glasses can miss those of real films by about 2 eV either way. Silica's is 9.9 eV against a measured 8.9 (Afanas'ev and Stesmans, 2000), and MgO's barriers on GaN are 2.3 eV for holes and 0.1 for electrons, against a measured 1.2 and 2.8 (Supardan and colleagues, 2019)."], "quench_ps": 13.8, "partly_crystallised": false, "strongest_bragg_peak_of_the_cations": 0.235, "barriers_ev": {"electrons": 1.63, "holes": -0.659}, "r2scan_gap_at_one_k_point_ev": 0.803, "largest_force_left_ev_angstrom": 0.119, "structure_from_learned_potential": {"lattice_angstrom": [[9.567, 5.524, 0.0], [-9.567, 5.524, 0.0], [0.0, 0.0, 52.863]], "sites_fractional": [["Ga", 0.0164, 0.5143, 0.533], ["Ga", 0.1643, 0.8411, 0.5319], ["Ga", 0.9972, 0.0015, 0.5244], ["Ga", 0.166, 0.3355, 0.5211], ["Ga", 0.3442, 0.6685, 0.5328], ["Ga", 0.3295, 0.1683, 0.533], ["Ga", 0.5082, 0.4959, 0.5348], ["Ga", 0.6713, 0.8312, 0.5338], ["Ga", 0.4994, 0.0039, 0.5322], ["Ga", 0.6822, 0.3414, 0.5318], ["Ga", 0.8312, 0.6671, 0.5199], ["Ga", 0.8442, 0.1744, 0.5326], ["N", 0.1798, 0.6791, 0.5194], ["N", 0.3318, 0.0049, 0.5191], ["N", 0.1648, 0.1663, 0.5171], ["N", 0.3405, 0.4982, 0.5191], ["N", 0.5078, 0.8375, 0.52], ["N", 0.5055, 0.3312, 0.5201], ["N", 0.6616, 0.6633, 0.5182], ["N", 0.8318, 0.0017, 0.5185], ["N", 0.6738, 0.1694, 0.5199], ["N", 0.8466, 0.5073, 0.5175], ["N", 0.999, 0.8367, 0.5166], ["N", 0.0027, 0.3436, 0.5177], ["Ga", 0.1689, 0.6684, 0.4826], ["Ga", 0.334, 0.0008, 0.4824], ["Ga", 0.1686, 0.1657, 0.4797], ["Ga", 0.338, 0.5039, 0.4813], ["Ga", 0.5008, 0.8346, 0.4829], ["Ga", 0.5009, 0.3331, 0.483], ["Ga", 0.6617, 0.6664, 0.4809], ["Ga", 0.8303, 0.9999, 0.4814], ["Ga", 0.6666, 0.1662, 0.4827], ["Ga", 0.8345, 0.4967, 0.4805], ["Ga", 0.0032, 0.835, 0.4793], ["Ga", 0.9967, 0.3343, 0.4807], ["N", 0.0, 0.5, 0.4695], ["N", 0.1667, 0.8333, 0.4695], ["N", 0.0, 0.0, 0.4695], ["N", 0.1667, 0.3333, 0.4695], ["N", 0.3333, 0.6667, 0.4695], ["N", 0.3333, 0.1667, 0.4695], ["N", 0.5, 0.5, 0.4695], ["N", 0.6667, 0.8333, 0.4695], ["N", 0.5, 0.0, 0.4695], ["N", 0.6667, 0.3333, 0.4695], ["N", 0.8333, 0.6667, 0.4695], ["N", 0.8333, 0.1667, 0.4695], ["Ga", 0.0, 0.5, 0.4325], ["Ga", 0.1667, 0.8333, 0.4325], ["Ga", 0.0, 0.0, 0.4325], ["Ga", 0.1667, 0.3333, 0.4325], ["Ga", 0.3333, 0.6667, 0.4325], ["Ga", 0.3333, 0.1667, 0.4325], ["Ga", 0.5, 0.5, 0.4325], ["Ga", 0.6667, 0.8333, 0.4325], ["Ga", 0.5, 0.0, 0.4325], ["Ga", 0.6667, 0.3333, 0.4325], ["Ga", 0.8333, 0.6667, 0.4325], ["Ga", 0.8333, 0.1667, 0.4325], ["N", 0.1667, 0.6667, 0.4204], ["N", 0.3333, 1.0, 0.4204], ["N", 0.1667, 0.1667, 0.4204], ["N", 0.3333, 0.5, 0.4204], ["N", 0.5, 0.8333, 0.4204], ["N", 0.5, 0.3333, 0.4204], ["N", 0.6667, 0.6667, 0.4204], ["N", 0.8333, 1.0, 0.4204], ["N", 0.6667, 0.1667, 0.4204], ["N", 0.8333, 0.5, 0.4204], ["N", 0.0, 0.8333, 0.4204], ["N", 1.0, 0.3333, 0.4204], ["Ga", 0.1667, 0.6667, 0.3834], ["Ga", 0.3333, 1.0, 0.3834], ["Ga", 0.1667, 0.1667, 0.3834], ["Ga", 0.3333, 0.5, 0.3834], ["Ga", 0.5, 0.8333, 0.3834], ["Ga", 0.5, 0.3333, 0.3834], ["Ga", 0.6667, 0.6667, 0.3834], ["Ga", 0.8333, 1.0, 0.3834], ["Ga", 0.6667, 0.1667, 0.3834], ["Ga", 0.8333, 0.5, 0.3834], ["Ga", 0.0, 0.8333, 0.3834], ["Ga", 1.0, 0.3333, 0.3834], ["N", 0.0, 0.5, 0.3713], ["N", 0.1667, 0.8333, 0.3713], ["N", 0.0, 0.0, 0.3713], ["N", 0.1667, 0.3333, 0.3713], ["N", 0.3333, 0.6667, 0.3713], ["N", 0.3333, 0.1667, 0.3713], ["N", 0.5, 0.5, 0.3713], ["N", 0.6667, 0.8333, 0.3713], ["N", 0.5, 0.0, 0.3713], ["N", 0.6667, 0.3333, 0.3713], ["N", 0.8333, 0.6667, 0.3713], ["N", 0.8333, 0.1667, 0.3713], ["Ga", 0.0, 0.5, 0.3342], ["Ga", 0.1667, 0.8333, 0.3342], ["Ga", 0.0, 0.0, 0.3342], ["Ga", 0.1667, 0.3333, 0.3342], ["Ga", 0.3333, 0.6667, 0.3342], ["Ga", 0.3333, 0.1667, 0.3342], ["Ga", 0.5, 0.5, 0.3342], ["Ga", 0.6667, 0.8333, 0.3342], ["Ga", 0.5, 0.0, 0.3342], ["Ga", 0.6667, 0.3333, 0.3342], ["Ga", 0.8333, 0.6667, 0.3342], ["Ga", 0.8333, 0.1667, 0.3342], ["N", 0.1667, 0.6667, 0.3221], ["N", 0.3333, 1.0, 0.3221], ["N", 0.1667, 0.1667, 0.3221], ["N", 0.3333, 0.5, 0.3221], ["N", 0.5, 0.8333, 0.3221], ["N", 0.5, 0.3333, 0.3221], ["N", 0.6667, 0.6667, 0.3221], ["N", 0.8333, 1.0, 0.3221], ["N", 0.6667, 0.1667, 0.3221], ["N", 0.8333, 0.5, 0.3221], ["N", 0.0, 0.8333, 0.3221], ["N", 1.0, 0.3333, 0.3221], ["H", 0.3333, 1.0, 0.3028], ["H", 0.1667, 0.1667, 0.3028], ["H", 0.3333, 0.5, 0.3028], ["H", 0.5, 0.8333, 0.3028], ["H", 0.6667, 0.6667, 0.3028], ["H", 0.6667, 0.1667, 0.3028], ["H", 0.8333, 0.5, 0.3028], ["H", 0.0, 0.8333, 0.3028], ["H", 1.0, 0.3333, 0.3028], ["Ga", 0.0086, 0.5027, 0.9987], ["Ga", 0.1651, 0.8386, 0.9974], ["Ga", 0.006, 0.02, 0.9998], ["Ga", 0.1526, 0.3105, 0.0011], ["Ga", 0.3393, 0.6667, 0.999], ["Ga", 0.3384, 0.1658, 0.0119], ["Ga", 0.4834, 0.483, 0.9974], ["Ga", 0.6724, 0.84, 0.9976], ["Ga", 0.5003, 0.9934, 0.9993], ["Ga", 0.6739, 0.3343, 0.998], ["Ga", 0.8273, 0.6654, 0.9957], ["Ga", 0.8361, 0.1678, 0.0096], ["N", 0.1717, 0.6737, 0.0107], ["N", 0.3355, 0.9962, 0.0129], ["N", 0.1724, 0.1636, 0.0162], ["N", 0.3205, 0.4874, 0.0112], ["N", 0.5052, 0.8329, 0.0123], ["N", 0.5079, 0.3338, 0.0126], ["N", 0.657, 0.6602, 0.0091], ["N", 0.835, 0.9998, 0.0138], ["N", 0.6661, 0.1652, 0.0124], ["N", 0.8383, 0.5039, 0.0103], ["N", 0.9948, 0.8393, 0.0092], ["N", 0.0021, 0.3354, 0.0139], ["Ga", 0.168, 0.6679, 0.0481], ["Ga", 0.3329, 0.9946, 0.0502], ["Ga", 0.1644, 0.1663, 0.052], ["Ga", 0.3323, 0.499, 0.0484], ["Ga", 0.5012, 0.8327, 0.0488], ["Ga", 0.5054, 0.3386, 0.0501], ["Ga", 0.6658, 0.666, 0.0472], ["Ga", 0.8327, 0.9965, 0.0505], ["Ga", 0.6636, 0.1666, 0.0499], ["Ga", 0.8349, 0.5018, 0.0478], ["Ga", 0.9989, 0.8334, 0.0475], ["Ga", 0.0028, 0.3369, 0.0507], ["N", 0.0, 0.5, 0.0612], ["N", 0.1667, 0.8333, 0.0612], ["N", 0.0, 0.0, 0.0612], ["N", 0.1667, 0.3333, 0.0612], ["N", 0.3333, 0.6667, 0.0612], ["N", 0.3333, 0.1667, 0.0612], ["N", 0.5, 0.5, 0.0612], ["N", 0.6667, 0.8333, 0.0612], ["N", 0.5, 0.0, 0.0612], ["N", 0.6667, 0.3333, 0.0612], ["N", 0.8333, 0.6667, 0.0612], ["N", 0.8333, 0.1667, 0.0612], ["Ga", 0.0, 0.5, 0.0983], ["Ga", 0.1667, 0.8333, 0.0983], ["Ga", 0.0, 0.0, 0.0983], ["Ga", 0.1667, 0.3333, 0.0983], ["Ga", 0.3333, 0.6667, 0.0983], ["Ga", 0.3333, 0.1667, 0.0983], ["Ga", 0.5, 0.5, 0.0983], ["Ga", 0.6667, 0.8333, 0.0983], ["Ga", 0.5, 0.0, 0.0983], ["Ga", 0.6667, 0.3333, 0.0983], ["Ga", 0.8333, 0.6667, 0.0983], ["Ga", 0.8333, 0.1667, 0.0983], ["N", 0.1667, 0.6667, 0.1104], ["N", 0.3333, 1.0, 0.1104], ["N", 0.1667, 0.1667, 0.1104], ["N", 0.3333, 0.5, 0.1104], ["N", 0.5, 0.8333, 0.1104], ["N", 0.5, 0.3333, 0.1104], ["N", 0.6667, 0.6667, 0.1104], ["N", 0.8333, 1.0, 0.1104], ["N", 0.6667, 0.1667, 0.1104], ["N", 0.8333, 0.5, 0.1104], ["N", 0.0, 0.8333, 0.1104], ["N", 1.0, 0.3333, 0.1104], ["Ga", 0.1667, 0.6667, 0.1474], ["Ga", 0.3333, 1.0, 0.1474], ["Ga", 0.1667, 0.1667, 0.1474], ["Ga", 0.3333, 0.5, 0.1474], ["Ga", 0.5, 0.8333, 0.1474], ["Ga", 0.5, 0.3333, 0.1474], ["Ga", 0.6667, 0.6667, 0.1474], ["Ga", 0.8333, 1.0, 0.1474], ["Ga", 0.6667, 0.1667, 0.1474], ["Ga", 0.8333, 0.5, 0.1474], ["Ga", 0.0, 0.8333, 0.1474], ["Ga", 1.0, 0.3333, 0.1474], ["N", 0.0, 0.5, 0.1595], ["N", 0.1667, 0.8333, 0.1595], ["N", 0.0, 0.0, 0.1595], ["N", 0.1667, 0.3333, 0.1595], ["N", 0.3333, 0.6667, 0.1595], ["N", 0.3333, 0.1667, 0.1595], ["N", 0.5, 0.5, 0.1595], ["N", 0.6667, 0.8333, 0.1595], ["N", 0.5, 0.0, 0.1595], ["N", 0.6667, 0.3333, 0.1595], ["N", 0.8333, 0.6667, 0.1595], ["N", 0.8333, 0.1667, 0.1595], ["Ga", 0.0, 0.5, 0.1965], ["Ga", 0.1667, 0.8333, 0.1965], ["Ga", 0.0, 0.0, 0.1965], ["Ga", 0.1667, 0.3333, 0.1965], ["Ga", 0.3333, 0.6667, 0.1965], ["Ga", 0.3333, 0.1667, 0.1965], ["Ga", 0.5, 0.5, 0.1965], ["Ga", 0.6667, 0.8333, 0.1965], ["Ga", 0.5, 0.0, 0.1965], ["Ga", 0.6667, 0.3333, 0.1965], ["Ga", 0.8333, 0.6667, 0.1965], ["Ga", 0.8333, 0.1667, 0.1965], ["N", 0.1667, 0.6667, 0.2086], ["N", 0.3333, 1.0, 0.2086], ["N", 0.1667, 0.1667, 0.2086], ["N", 0.3333, 0.5, 0.2086], ["N", 0.5, 0.8333, 0.2086], ["N", 0.5, 0.3333, 0.2086], ["N", 0.6667, 0.6667, 0.2086], ["N", 0.8333, 1.0, 0.2086], ["N", 0.6667, 0.1667, 0.2086], ["N", 0.8333, 0.5, 0.2086], ["N", 0.0, 0.8333, 0.2086], ["N", 1.0, 0.3333, 0.2086], ["H", 0.3333, 1.0, 0.2279], ["H", 0.1667, 0.1667, 0.2279], ["H", 0.3333, 0.5, 0.2279], ["H", 0.5, 0.8333, 0.2279], ["H", 0.6667, 0.6667, 0.2279], ["H", 0.6667, 0.1667, 0.2279], ["H", 0.8333, 0.5, 0.2279], ["H", 0.0, 0.8333, 0.2279], ["H", 1.0, 0.3333, 0.2279], ["O", 0.2498, 0.7698, 0.8557], ["O", 0.9578, 0.4182, 0.8565], ["Sr", 0.8352, 0.4289, 0.7527], ["O", 0.3741, 0.0678, 0.9171], ["O", 0.2906, 0.4721, 0.6202], ["Sr", 0.1921, 0.6794, 0.7584], ["O", 0.3796, 0.6703, 0.9656], ["Sr", 0.5228, 0.3952, 0.7731], ["Sr", 0.5842, 0.7066, 0.7525], ["O", 0.0505, 0.4558, 0.7796], ["O", 0.2699, 0.2761, 0.7846], ["O", 0.288, 0.3257, 0.6825], ["O", 0.6464, 0.6261, 0.6463], ["O", 0.8976, 0.1888, 0.5652], ["Sr", 0.9124, 0.3732, 0.6935], ["O", 0.3239, 0.5454, 0.7506], ["O", 0.2866, 0.1833, 0.5656], ["O", 0.5683, 0.6997, 0.7064], ["O", 0.2288, 0.8525, 0.6243], ["Sr", 0.1195, 0.3055, 0.7573], ["Sr", 0.9875, 0.8754, 0.9412], ["O", 0.6482, 0.4348, 0.8655], ["Sr", 0.3246, 0.8163, 0.9377], ["O", 0.6762, 0.8374, 0.8509], ["O", 0.669, 0.3068, 0.9639], ["Sr", 0.2647, 0.3941, 0.5788], ["Sr", 0.8613, 0.4797, 0.94], ["O", 0.7799, 0.2277, 0.7295], ["Sr", 0.5852, 0.2543, 0.898], ["Sr", 0.5766, 0.0434, 0.775], ["O", 0.564, 0.0968, 0.8679], ["Sr", 0.2421, 0.062, 0.7579], ["Sr", 0.5447, 0.6698, 0.6004], ["O", 0.3276, 0.4817, 0.8408], ["O", 0.4805, 0.0072, 0.5664], ["Sr", 0.8966, 0.3562, 0.5935], ["O", 0.5871, 0.016, 0.6769], ["Sr", 0.7854, 0.0938, 0.6484], ["Sr", 0.4055, 0.1575, 0.956], ["Sr", 0.9011, 0.5927, 0.8667], ["Sr", 0.8954, 0.7935, 0.6423], ["Sr", 0.9003, 0.3427, 0.8138], ["Sr", 0.5639, 0.2398, 0.8332], ["O", 0.2654, 0.6473, 0.6739], ["O", 0.7221, 0.8856, 0.964], ["Sr", 0.2152, 0.4497, 0.9463], ["Sr", 0.2756, 0.7897, 0.5833], ["O", 0.074, 0.8107, 0.7743], ["Sr", 0.3382, 0.5736, 0.7988], ["Sr", 0.3225, 0.5262, 0.7054], ["O", 0.9479, 0.8032, 0.6865], ["O", 0.2577, 0.9799, 0.7148], ["Sr", 0.5159, 0.2433, 0.5848], ["Sr", 0.436, 0.4013, 0.6474], ["Sr", 0.4597, 0.0252, 0.6384], ["Sr", 0.8194, 0.1803, 0.8696], ["O", 0.9871, 0.8102, 0.899], ["Sr", 0.5752, 0.5891, 0.8448], ["Sr", 0.541, 0.1584, 0.709], ["Sr", 0.1214, 0.0844, 0.6942], ["Sr", 0.8043, 0.0335, 0.7207], ["Sr", 0.7347, 0.1204, 0.9504], ["Sr", 0.8843, 0.6408, 0.5768], ["Sr", 0.9644, 0.8028, 0.7347], ["O", 0.6873, 0.1063, 0.8161], ["O", 0.9108, 0.6046, 0.6176], ["Sr", 0.8284, 0.656, 0.7944], ["O", 0.511, 0.4822, 0.569], ["O", 0.2861, 0.6031, 0.9135], ["O", 0.6773, 0.1934, 0.6148], ["O", 0.3741, 0.8188, 0.7942], ["Sr", 0.1587, 0.7753, 0.6905], ["O", 0.5879, 0.6253, 0.7983], ["Sr", 0.7107, 0.5982, 0.696], ["O", 0.8161, 0.659, 0.9607], ["O", 0.1776, 0.8818, 0.9638], ["Sr", 0.4973, 0.8958, 0.8414], ["O", 0.3039, 0.083, 0.8372], ["O", 0.7278, 0.4072, 0.7977], ["O", 0.3957, 0.2023, 0.6242], ["O", 0.7349, 0.3851, 0.5647], ["O", 0.9479, 0.1695, 0.6845], ["O", 0.0541, 0.1682, 0.9743], ["O", 0.36, 0.6444, 0.5664], ["O", 0.9677, 0.1167, 0.8399], ["Sr", 0.579, 0.659, 0.9465], ["Sr", 0.7856, 0.9537, 0.8095], ["Sr", 0.5196, 0.7745, 0.6662], ["Sr", 0.743, 0.4045, 0.6406], ["O", 0.693, 0.3777, 0.6842], ["O", 0.0271, 0.5971, 0.7225], ["O", 0.4354, 0.427, 0.9641], ["O", 0.7076, 0.8229, 0.5668], ["O", 0.4932, 0.1868, 0.7546], ["Sr", 0.1731, 0.0271, 0.6036], ["Sr", 0.2679, 0.963, 0.8778], ["Sr", 0.2108, 0.2346, 0.8286], ["O", 0.0295, 0.4765, 0.9654], ["Sr", 0.1824, 0.8481, 0.8172], ["O", 0.0433, 0.0715, 0.7364], ["O", 0.9951, 0.0428, 0.6296], ["O", 0.4989, 0.002, 0.9651], ["O", 0.9495, 0.3693, 0.6436], ["Sr", 0.1093, 0.2767, 0.649], ["O", 0.7192, 0.9427, 0.7643], ["O", 0.7365, 0.5977, 0.7466], ["Sr", 0.2059, 0.5497, 0.8702], ["O", 0.1147, 0.8495, 0.5646], ["Sr", 0.9081, 0.9047, 0.8634], ["Sr", 0.1525, 0.6023, 0.6345], ["Sr", 0.6811, 0.0111, 0.5865], ["O", 0.0447, 0.5486, 0.5667], ["O", 0.795, 0.2633, 0.9142], ["O", 0.5704, 0.8744, 0.6232], ["O", 0.9306, 0.7566, 0.8342]]}, "structure_after_r2scan": {"lattice_angstrom": [[9.567, 5.524, 0.0], [-9.567, 5.524, 0.0], [0.0, 0.0, 52.863]], "sites_fractional": [["Ga", 0.0143, 0.5107, 0.5333], ["Ga", 0.166, 0.8386, 0.5329], ["Ga", 0.9968, 0.001, 0.5258], ["Ga", 0.1651, 0.3339, 0.5216], ["Ga", 0.3407, 0.6676, 0.533], ["Ga", 0.3269, 0.166, 0.5332], ["Ga", 0.5034, 0.4932, 0.5349], ["Ga", 0.6691, 0.8295, 0.534], ["Ga", 0.4992, 0.0038, 0.5323], ["Ga", 0.6798, 0.3402, 0.5324], ["Ga", 0.8304, 0.6666, 0.5216], ["Ga", 0.8412, 0.1715, 0.5329], ["N", 0.1767, 0.6761, 0.5194], ["N", 0.3307, 0.003, 0.5192], ["N", 0.1636, 0.165, 0.5169], ["N", 0.3384, 0.498, 0.5189], ["N", 0.5058, 0.8365, 0.52], ["N", 0.5032, 0.3294, 0.5201], ["N", 0.6606, 0.6616, 0.5185], ["N", 0.831, 0.9998, 0.5187], ["N", 0.6728, 0.1694, 0.5197], ["N", 0.8447, 0.5062, 0.5179], ["N", 0.9994, 0.8361, 0.5175], ["N", 0.001, 0.3402, 0.5179], ["Ga", 0.1687, 0.6683, 0.4829], ["Ga", 0.3336, 0.0005, 0.4827], ["Ga", 0.1681, 0.1654, 0.48], ["Ga", 0.3376, 0.5036, 0.4816], ["Ga", 0.5006, 0.8345, 0.4831], ["Ga", 0.5007, 0.3327, 0.4833], ["Ga", 0.6621, 0.6661, 0.4814], ["Ga", 0.8306, 0.9998, 0.4818], ["Ga", 0.6666, 0.1664, 0.4829], ["Ga", 0.8345, 0.4973, 0.4811], ["Ga", 0.0029, 0.8347, 0.4802], ["Ga", 0.9967, 0.3341, 0.4811], ["N", 0.0, 0.5, 0.4695], ["N", 0.1667, 0.8333, 0.4695], ["N", 0.0, 0.0, 0.4695], ["N", 0.1667, 0.3333, 0.4695], ["N", 0.3333, 0.6667, 0.4695], ["N", 0.3333, 0.1667, 0.4695], ["N", 0.5, 0.5, 0.4695], ["N", 0.6667, 0.8333, 0.4695], ["N", 0.5, 0.0, 0.4695], ["N", 0.6667, 0.3333, 0.4695], ["N", 0.8333, 0.6667, 0.4695], ["N", 0.8333, 0.1667, 0.4695], ["Ga", 0.0, 0.5, 0.4325], ["Ga", 0.1667, 0.8333, 0.4325], ["Ga", 0.0, 0.0, 0.4325], ["Ga", 0.1667, 0.3333, 0.4325], ["Ga", 0.3333, 0.6667, 0.4325], ["Ga", 0.3333, 0.1667, 0.4325], ["Ga", 0.5, 0.5, 0.4325], ["Ga", 0.6667, 0.8333, 0.4325], ["Ga", 0.5, 0.0, 0.4325], ["Ga", 0.6667, 0.3333, 0.4325], ["Ga", 0.8333, 0.6667, 0.4325], ["Ga", 0.8333, 0.1667, 0.4325], ["N", 0.1667, 0.6667, 0.4204], ["N", 0.3333, 1.0, 0.4204], ["N", 0.1667, 0.1667, 0.4204], ["N", 0.3333, 0.5, 0.4204], ["N", 0.5, 0.8333, 0.4204], ["N", 0.5, 0.3333, 0.4204], ["N", 0.6667, 0.6667, 0.4204], ["N", 0.8333, 1.0, 0.4204], ["N", 0.6667, 0.1667, 0.4204], ["N", 0.8333, 0.5, 0.4204], ["N", 0.0, 0.8333, 0.4204], ["N", 1.0, 0.3333, 0.4204], ["Ga", 0.1667, 0.6667, 0.3834], ["Ga", 0.3333, 1.0, 0.3834], ["Ga", 0.1667, 0.1667, 0.3834], ["Ga", 0.3333, 0.5, 0.3834], ["Ga", 0.5, 0.8333, 0.3834], ["Ga", 0.5, 0.3333, 0.3834], ["Ga", 0.6667, 0.6667, 0.3834], ["Ga", 0.8333, 1.0, 0.3834], ["Ga", 0.6667, 0.1667, 0.3834], ["Ga", 0.8333, 0.5, 0.3834], ["Ga", 0.0, 0.8333, 0.3834], ["Ga", 1.0, 0.3333, 0.3834], ["N", 0.0, 0.5, 0.3713], ["N", 0.1667, 0.8333, 0.3713], ["N", 0.0, 0.0, 0.3713], ["N", 0.1667, 0.3333, 0.3713], ["N", 0.3333, 0.6667, 0.3713], ["N", 0.3333, 0.1667, 0.3713], ["N", 0.5, 0.5, 0.3713], ["N", 0.6667, 0.8333, 0.3713], ["N", 0.5, 0.0, 0.3713], ["N", 0.6667, 0.3333, 0.3713], ["N", 0.8333, 0.6667, 0.3713], ["N", 0.8333, 0.1667, 0.3713], ["Ga", 0.0, 0.5, 0.3342], ["Ga", 0.1667, 0.8333, 0.3342], ["Ga", 0.0, 0.0, 0.3342], ["Ga", 0.1667, 0.3333, 0.3342], ["Ga", 0.3333, 0.6667, 0.3342], ["Ga", 0.3333, 0.1667, 0.3342], ["Ga", 0.5, 0.5, 0.3342], ["Ga", 0.6667, 0.8333, 0.3342], ["Ga", 0.5, 0.0, 0.3342], ["Ga", 0.6667, 0.3333, 0.3342], ["Ga", 0.8333, 0.6667, 0.3342], ["Ga", 0.8333, 0.1667, 0.3342], ["N", 0.1667, 0.6667, 0.3221], ["N", 0.3333, 1.0, 0.3221], ["N", 0.1667, 0.1667, 0.3221], ["N", 0.3333, 0.5, 0.3221], ["N", 0.5, 0.8333, 0.3221], ["N", 0.5, 0.3333, 0.3221], ["N", 0.6667, 0.6667, 0.3221], ["N", 0.8333, 1.0, 0.3221], ["N", 0.6667, 0.1667, 0.3221], ["N", 0.8333, 0.5, 0.3221], ["N", 0.0, 0.8333, 0.3221], ["N", 1.0, 0.3333, 0.3221], ["H", 0.3333, 1.0, 0.3028], ["H", 0.1667, 0.1667, 0.3028], ["H", 0.3333, 0.5, 0.3028], ["H", 0.5, 0.8333, 0.3028], ["H", 0.6667, 0.6667, 0.3028], ["H", 0.6667, 0.1667, 0.3028], ["H", 0.8333, 0.5, 0.3028], ["H", 0.0, 0.8333, 0.3028], ["H", 1.0, 0.3333, 0.3028], ["Ga", 0.0032, 0.501, 0.9981], ["Ga", 0.1617, 0.8386, 0.9976], ["Ga", 0.005, 0.0191, 0.9998], ["Ga", 0.153, 0.3113, 0.0011], ["Ga", 0.3328, 0.6656, 0.9991], ["Ga", 0.3378, 0.166, 0.0115], ["Ga", 0.4839, 0.4871, 0.9965], ["Ga", 0.668, 0.835, 0.9964], ["Ga", 0.4971, 0.9916, 0.9988], ["Ga", 0.6701, 0.3334, 0.9977], ["Ga", 0.8264, 0.6642, 0.9963], ["Ga", 0.8357, 0.1671, 0.0083], ["N", 0.1657, 0.6721, 0.0109], ["N", 0.3341, 0.9961, 0.013], ["N", 0.1714, 0.1634, 0.0161], ["N", 0.3202, 0.4886, 0.0113], ["N", 0.5023, 0.8309, 0.0119], ["N", 0.5055, 0.3352, 0.0123], ["N", 0.6563, 0.6601, 0.0094], ["N", 0.832, 0.9976, 0.013], ["N", 0.6649, 0.1638, 0.012], ["N", 0.8347, 0.5009, 0.0107], ["N", 0.9933, 0.8394, 0.01], ["N", 0.0011, 0.335, 0.0136], ["Ga", 0.1667, 0.6674, 0.0479], ["Ga", 0.3329, 0.9946, 0.05], ["Ga", 0.1645, 0.1664, 0.0518], ["Ga", 0.3324, 0.4992, 0.0481], ["Ga", 0.5011, 0.8325, 0.0483], ["Ga", 0.5055, 0.3391, 0.0497], ["Ga", 0.6654, 0.666, 0.047], ["Ga", 0.8321, 0.9963, 0.0499], ["Ga", 0.6638, 0.1664, 0.0493], ["Ga", 0.8344, 0.5013, 0.0477], ["Ga", 0.9984, 0.8334, 0.0475], ["Ga", 0.0023, 0.3367, 0.0502], ["N", 0.0, 0.5, 0.0612], ["N", 0.1667, 0.8333, 0.0612], ["N", 0.0, 0.0, 0.0612], ["N", 0.1667, 0.3333, 0.0612], ["N", 0.3333, 0.6667, 0.0612], ["N", 0.3333, 0.1667, 0.0612], ["N", 0.5, 0.5, 0.0612], ["N", 0.6667, 0.8333, 0.0612], ["N", 0.5, 0.0, 0.0612], ["N", 0.6667, 0.3333, 0.0612], ["N", 0.8333, 0.6667, 0.0612], ["N", 0.8333, 0.1667, 0.0612], ["Ga", 0.0, 0.5, 0.0983], ["Ga", 0.1667, 0.8333, 0.0983], ["Ga", 0.0, 0.0, 0.0983], ["Ga", 0.1667, 0.3333, 0.0983], ["Ga", 0.3333, 0.6667, 0.0983], ["Ga", 0.3333, 0.1667, 0.0983], ["Ga", 0.5, 0.5, 0.0983], ["Ga", 0.6667, 0.8333, 0.0983], ["Ga", 0.5, 0.0, 0.0983], ["Ga", 0.6667, 0.3333, 0.0983], ["Ga", 0.8333, 0.6667, 0.0983], ["Ga", 0.8333, 0.1667, 0.0983], ["N", 0.1667, 0.6667, 0.1104], ["N", 0.3333, 1.0, 0.1104], ["N", 0.1667, 0.1667, 0.1104], ["N", 0.3333, 0.5, 0.1104], ["N", 0.5, 0.8333, 0.1104], ["N", 0.5, 0.3333, 0.1104], ["N", 0.6667, 0.6667, 0.1104], ["N", 0.8333, 1.0, 0.1104], ["N", 0.6667, 0.1667, 0.1104], ["N", 0.8333, 0.5, 0.1104], ["N", 0.0, 0.8333, 0.1104], ["N", 1.0, 0.3333, 0.1104], ["Ga", 0.1667, 0.6667, 0.1474], ["Ga", 0.3333, 1.0, 0.1474], ["Ga", 0.1667, 0.1667, 0.1474], ["Ga", 0.3333, 0.5, 0.1474], ["Ga", 0.5, 0.8333, 0.1474], ["Ga", 0.5, 0.3333, 0.1474], ["Ga", 0.6667, 0.6667, 0.1474], ["Ga", 0.8333, 1.0, 0.1474], ["Ga", 0.6667, 0.1667, 0.1474], ["Ga", 0.8333, 0.5, 0.1474], ["Ga", 0.0, 0.8333, 0.1474], ["Ga", 1.0, 0.3333, 0.1474], ["N", 0.0, 0.5, 0.1595], ["N", 0.1667, 0.8333, 0.1595], ["N", 0.0, 0.0, 0.1595], ["N", 0.1667, 0.3333, 0.1595], ["N", 0.3333, 0.6667, 0.1595], ["N", 0.3333, 0.1667, 0.1595], ["N", 0.5, 0.5, 0.1595], ["N", 0.6667, 0.8333, 0.1595], ["N", 0.5, 0.0, 0.1595], ["N", 0.6667, 0.3333, 0.1595], ["N", 0.8333, 0.6667, 0.1595], ["N", 0.8333, 0.1667, 0.1595], ["Ga", 0.0, 0.5, 0.1965], ["Ga", 0.1667, 0.8333, 0.1965], ["Ga", 0.0, 0.0, 0.1965], ["Ga", 0.1667, 0.3333, 0.1965], ["Ga", 0.3333, 0.6667, 0.1965], ["Ga", 0.3333, 0.1667, 0.1965], ["Ga", 0.5, 0.5, 0.1965], ["Ga", 0.6667, 0.8333, 0.1965], ["Ga", 0.5, 0.0, 0.1965], ["Ga", 0.6667, 0.3333, 0.1965], ["Ga", 0.8333, 0.6667, 0.1965], ["Ga", 0.8333, 0.1667, 0.1965], ["N", 0.1667, 0.6667, 0.2086], ["N", 0.3333, 1.0, 0.2086], ["N", 0.1667, 0.1667, 0.2086], ["N", 0.3333, 0.5, 0.2086], ["N", 0.5, 0.8333, 0.2086], ["N", 0.5, 0.3333, 0.2086], ["N", 0.6667, 0.6667, 0.2086], ["N", 0.8333, 1.0, 0.2086], ["N", 0.6667, 0.1667, 0.2086], ["N", 0.8333, 0.5, 0.2086], ["N", 0.0, 0.8333, 0.2086], ["N", 1.0, 0.3333, 0.2086], ["H", 0.3333, 1.0, 0.2279], ["H", 0.1667, 0.1667, 0.2279], ["H", 0.3333, 0.5, 0.2279], ["H", 0.5, 0.8333, 0.2279], ["H", 0.6667, 0.6667, 0.2279], ["H", 0.6667, 0.1667, 0.2279], ["H", 0.8333, 0.5, 0.2279], ["H", 0.0, 0.8333, 0.2279], ["H", 1.0, 0.3333, 0.2279], ["O", 0.2301, 0.7516, 0.8583], ["O", 0.953, 0.4033, 0.8573], ["Sr", 0.82, 0.4167, 0.7536], ["O", 0.355, 0.0603, 0.918], ["O", 0.2778, 0.459, 0.6202], ["Sr", 0.1785, 0.6654, 0.7598], ["O", 0.3504, 0.6656, 0.9655], ["Sr", 0.5106, 0.3865, 0.7738], ["Sr", 0.5729, 0.6981, 0.7526], ["O", 0.0328, 0.4413, 0.78], ["O", 0.2607, 0.269, 0.7861], ["O", 0.2776, 0.3141, 0.6825], ["O", 0.6363, 0.6303, 0.6443], ["O", 0.8891, 0.1811, 0.5656], ["Sr", 0.9022, 0.3674, 0.6947], ["O", 0.3141, 0.535, 0.752], ["O", 0.2768, 0.1757, 0.5655], ["O", 0.5503, 0.6828, 0.7059], ["O", 0.2026, 0.8486, 0.6268], ["Sr", 0.1088, 0.296, 0.7585], ["Sr", 0.9745, 0.8679, 0.9409], ["O", 0.6424, 0.4221, 0.8668], ["Sr", 0.3115, 0.8191, 0.9371], ["O", 0.6612, 0.8229, 0.8537], ["O", 0.6568, 0.3029, 0.9639], ["Sr", 0.2492, 0.3909, 0.5787], ["Sr", 0.8445, 0.4759, 0.9389], ["O", 0.766, 0.2191, 0.7296], ["Sr", 0.5729, 0.2418, 0.8983], ["Sr", 0.5575, 0.0297, 0.7771], ["O", 0.5374, 0.077, 0.8692], ["Sr", 0.2301, 0.0522, 0.7594], ["Sr", 0.5354, 0.6587, 0.6007], ["O", 0.3212, 0.4696, 0.8418], ["O", 0.4848, 0.0114, 0.5663], ["Sr", 0.8864, 0.3464, 0.5948], ["O", 0.5717, 0.0037, 0.6764], ["Sr", 0.7805, 0.091, 0.6512], ["Sr", 0.3899, 0.1534, 0.956], ["Sr", 0.8988, 0.5807, 0.8672], ["Sr", 0.8933, 0.7832, 0.6431], ["Sr", 0.8842, 0.3324, 0.8143], ["Sr", 0.5467, 0.2246, 0.8337], ["O", 0.2515, 0.632, 0.6742], ["O", 0.7041, 0.8748, 0.9627], ["Sr", 0.1969, 0.4393, 0.9463], ["Sr", 0.2959, 0.8003, 0.5874], ["O", 0.063, 0.7986, 0.7757], ["Sr", 0.3313, 0.5619, 0.7998], ["Sr", 0.3073, 0.5119, 0.7062], ["O", 0.939, 0.7913, 0.6874], ["O", 0.2423, 0.9662, 0.7167], ["Sr", 0.5074, 0.2409, 0.5854], ["Sr", 0.4302, 0.3977, 0.6481], ["Sr", 0.4432, 0.0172, 0.6397], ["Sr", 0.801, 0.1622, 0.8682], ["O", 0.979, 0.792, 0.9002], ["Sr", 0.5696, 0.5766, 0.8455], ["Sr", 0.5296, 0.1471, 0.7102], ["Sr", 0.1108, 0.0738, 0.6957], ["Sr", 0.7979, 0.0282, 0.723], ["Sr", 0.727, 0.1182, 0.9502], ["Sr", 0.8931, 0.6378, 0.5781], ["Sr", 0.9592, 0.7916, 0.7354], ["O", 0.6719, 0.0937, 0.8189], ["O", 0.9016, 0.5842, 0.6185], ["Sr", 0.816, 0.6462, 0.7948], ["O", 0.4969, 0.4743, 0.5687], ["O", 0.317, 0.599, 0.9146], ["O", 0.6669, 0.1805, 0.6159], ["O", 0.3603, 0.8051, 0.7971], ["Sr", 0.1505, 0.7652, 0.6915], ["O", 0.5813, 0.6235, 0.7991], ["Sr", 0.7003, 0.589, 0.6976], ["O", 0.8253, 0.6567, 0.962], ["O", 0.1733, 0.889, 0.9646], ["Sr", 0.4782, 0.8763, 0.8431], ["O", 0.2877, 0.0681, 0.8375], ["O", 0.7115, 0.3958, 0.799], ["O", 0.388, 0.199, 0.6245], ["O", 0.7283, 0.3832, 0.5653], ["O", 0.9393, 0.163, 0.6863], ["O", 0.0514, 0.1693, 0.9744], ["O", 0.3525, 0.6424, 0.5664], ["O", 0.9503, 0.0973, 0.8415], ["Sr", 0.5307, 0.6575, 0.9403], ["Sr", 0.7648, 0.9367, 0.8106], ["Sr", 0.5042, 0.7622, 0.6655], ["Sr", 0.7301, 0.3888, 0.6416], ["O", 0.6778, 0.3681, 0.685], ["O", 0.0157, 0.5867, 0.7236], ["O", 0.4265, 0.4331, 0.9637], ["O", 0.7032, 0.8195, 0.567], ["O", 0.4824, 0.1783, 0.7559], ["Sr", 0.1627, 0.0254, 0.605], ["Sr", 0.2557, 0.9543, 0.8779], ["Sr", 0.1943, 0.2204, 0.8295], ["O", 0.0115, 0.4682, 0.9648], ["Sr", 0.1667, 0.8315, 0.8182], ["O", 0.0316, 0.0611, 0.738], ["O", 0.9766, 0.0323, 0.6307], ["O", 0.4885, 0.9982, 0.9648], ["O", 0.9371, 0.3579, 0.645], ["Sr", 0.101, 0.2705, 0.6501], ["O", 0.701, 0.9341, 0.7657], ["O", 0.7263, 0.59, 0.7471], ["Sr", 0.2009, 0.5339, 0.8713], ["O", 0.1213, 0.8431, 0.5658], ["Sr", 0.8947, 0.8883, 0.8643], ["Sr", 0.1389, 0.5941, 0.635], ["Sr", 0.6738, 0.0026, 0.5884], ["O", 0.0385, 0.5324, 0.567], ["O", 0.7848, 0.2539, 0.9143], ["O", 0.5054, 0.8447, 0.6193], ["O", 0.9153, 0.7409, 0.8352]]}, "definitions": "The barrier for holes is the channel's valence edge less the insulator's, and that for electrons is the insulator's conduction edge less the channel's. By our own rule, the glass's valence edge passes over one filled level for every 20 anions, which in oxides usually puts it 0.2 to 0.7 eV under the highest, and with nitrogen can put it further. Its conduction edge passes over up to as many empty levels that are spread over fewer than ten atoms.", "run_times": ["r²SCAN and HSE06 on the channel's crystal (4 atoms): 11 s on 16 vCPUs (Intel Xeon).", "melt, quench and vibrations of the glass with PET-MAD, 6 runs (100 atoms): 852 to 1,405 s each on 4 vCPUs (AMD EPYC, Intel Xeon).", "r²SCAN relaxation of the glass in the DFT code, 6 runs (100 atoms): 129 to 1,080 s each on 16 vCPUs (AMD EPYC, Intel Xeon).", "levels of the glass in the DFT code, once with HSE06 and twice with dielectric-dependent PBE0, 6 runs (100 atoms): 289 to 394 s each on 16 vCPUs (AMD EPYC, Intel Xeon).", "melt and quench of the insulator on the channel with PET-MAD, 10 runs (283 atoms): 1,301 to 3,777 s each on 16 vCPUs (AMD EPYC).", "r²SCAN relaxation of the stack in the DFT code, 10 runs (373 atoms): 446 to 1,446 s each on 16 vCPUs (AMD EPYC, Intel Xeon)."]}